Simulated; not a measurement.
{"formula": "YPtSb", "space_group": "F-43m", "property": "point defect", "of": {"defect": "C on Sb's site"}, "method": {"name": "HSE06 supercell at one k-point, with the atoms held where r²SCAN left them after a search in PBEsol, and corrected for its size", "program": "VASP 6.6.1, with our DFT code for the band gap and the permittivities, and pydefect 0.10.1 for the correction", "known_error": "Only two deep acceptors' levels were checked, which were 0.06 and 0.13 eV deeper than measured."}, "notes": ["This method can miss carriers that trap themselves on low-spin Co in its oxides, so it may miss one on Pt here, and a shallow level may in truth be deep.", "Only the nearest neighbours are listed, so longer bonds may be left out.", "A shallow level's depth isn't the hybrid's own, since the model takes its mass and permittivity from the study in r²SCAN.", "The remaining notes are on the crystal's structure and ground state.", "The ground state's two gaps alone don't show whether spin–orbit coupling has inverted the bands.", "With spin–orbit coupling a gap in r²SCAN is usually too narrow, unless the bands are inverted, so it needn't be nearer the real one than the gap without."], "caution": "Some of these results are doubtful; see the notes after them.", "structure": {"cell": {"a": 6.585}, "sites": [["Y", "4a", 0, 0, 0], ["Pt", "4c", 0.25, 0.25, 0.25], ["Sb", "4b", 0.5, 0.5, 0.5]], "relaxed_in": "r²SCAN", "starting_structure": "a measured one from the Crystallography Open Database"}, "values": {"host_band_gap_eV": 0.79, "stable_charges": [0, -1], "transition_levels": [{"charges": "0/-1", "above_valence_band_eV": 0.01, "below_conduction_band_eV": 0.78, "kind": "shallow acceptor"}]}, "ground_state": {"method": "r²SCAN", "program": "our DFT code", "energy_above_hull_meV_per_atom": 0, "magnetic_order": "none"}, "notes_on_the_results": {"notes": ["Charges from +3 to −1 were calculated, in a supercell of 48 atoms whose images lie 11.4 Å apart. There, at one mean-value k-point, away from Γ, VASP relaxed 13 defect structures with PBEsol, and then, with r²SCAN, the best at each charge that the defect held. A relaxation stops, often at its first step in the second functional, once it is predicted to gain under 4 meV more in the first or 8 meV in the second, and that gain is counted. One that runs out of steps may have up to 50 meV left. The size correction (after Kumagai and Oba) uses a static permittivity of 19.3. Across a direct gap of only 0.46 eV that permittivity may be too large, and so the correction too small.", "VASP then ran HSE06 on three of the defect's structures and on the perfect cell, with the atoms held. Those are the states that were stable in r²SCAN or might become so, and the hybrid hasn't tested any other charge. The valence-band top is the perfect cell's highest level, moved by r²SCAN's step from its k-point to the true top, and the gap of 0.8 eV is HSE06's by our DFT code. These values leave out spin–orbit coupling, which narrows the ground state's gap by 0.21 eV.", "As the Fermi level rises through the gap, the defect's charge goes from 0 to −1. (0/−1) is shallow: no deeper state of its hole was found, and a hydrogen-like model with a calculated band mass of 0.32 free-electron masses binds it by roughly 0.012 eV. No positive state was found to be stable in the gap (though the crossing (+1/−1) lies only 0.14 eV inside the valence band).", "Counting from the valence-band top, the study from r²SCAN's energies, in the same gap, has (0/−1) shallow, about 0.012 eV from the valence-band top by a hydrogen-like model.", "At a charge of −1, it has 4 Pt at 2.89 to 2.95 Å and 6 Y at 3.10 to 3.16 Å, where Sb had 4 Pt at 2.85 Å and 6 Y at 3.29 Å.", "The remaining notes are on the crystal's structure and ground state.", "Without spin–orbit coupling, a narrow gap in r²SCAN of a compound of Sb, Te, Hg or Tl can be too wide as well as too narrow."]}, "run_times": {"this_property": ["Our DFT code, r²SCAN single point (3 atoms, 5×5×5 k-mesh): 6 s on 4 vCPUs (AMD EPYC).", "Our DFT code, HSE06 single point (3 atoms, 6×6×6 k-mesh): 9 s on 16 vCPUs (AMD EPYC).", "Our DFT code, r²SCAN single point with band energies (3 atoms, 7×7×7 k-mesh, bands at 4 k-points): 5 s on 4 vCPUs (AMD EPYC).", "Our DFT code, r²SCAN DFPT Γ-point phonons, permittivity and Born charges with their ground state (3 atoms, 8×8×8 k-mesh, further k-points of its own for the field's response): 38 s on 4 vCPUs (AMD EPYC).", "pydefect, finite-size charge corrections, 16 runs: 1 to 3 s each on 4 vCPUs (AMD EPYC), summing to 33 s.", "Its runs, timed or not, include those on the perfect crystal, and the semilocal search for the defect's structures."]}}